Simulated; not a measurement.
{"formula": "Sr2AgAuO4", "space_group": "C2/m", "property": "phonon spectrum", "method": {"name": "harmonic phonons by finite displacements in r²SCAN", "program": "The DFT code for the forces and phonopy 4.13 for the interpolation, with our own scripts for the force constants and sums", "known_error": "In our tests of r²SCAN on insulators without moments, the highest optical frequency at Γ, without any longitudinal shift, was typically 1.3% from the measured one (91 crystals) and the entropy at 298 K 1.2% (62), with nine in ten within about 6 and 4%, but one soft polar mode was 30% too low."}, "notes": ["The force constants are from frozen waves at 6 distinct wavevectors, on a superlattice that is at least 7 Å across.", "The LO–TO splitting is from Born charges and ε∞ found by perturbation theory with r²SCAN.", "The optical frequencies at Γ are without the shift of the longitudinal modes.", "On a superlattice under 10 Å across the displacements may be off by 5% or more, since it has few of the long waves on which they rest.", "The sums over the modes are given whether or not the crystal survives to each temperature, and leave out anharmonicity and thermal expansion.", "An instability between the calculated wavevectors could be missed, as could a weak one to a uniform strain.", "The Debye temperature is that of a Debye spectrum with the same mean frequency, and can lie far from the usual one, which rests on the sound waves.", "The dispersion's lines are in the reciprocal axes of the conventional cell, and run from Γ up to the wave that doubles the primitive cell. A point with * is interpolated, which is least sure for the lowest branches, and can make a real mode imaginary. At ζ = 0 the longitudinal modes have their shift for that direction. On a superlattice under 10 Å across, a low mode with * can be off by half or more, as one was in our test of HfVGe.", "Wavevectors q are in the reciprocal axes of the conventional cell. After ≡ comes the shortest equivalent one.", "The values leave out spin–orbit coupling.", "The remaining notes are on the crystal's structure and ground state.", "r²SCAN puts Cu's and Ag's filled d levels too high, so such a compound's gap is typically 0.8 to 1.5 eV too narrow, and can close."], "structure": {"cell": {"a": 7.261, "b": 9.529, "c": 3.612, "beta": 91.42}, "sites": [["Ag", "2a", 0, 0, 0], ["Sr", "4f", 0.25, 0.25, 0.5], ["Au", "2b", 0, 0.5, 0], ["O", "4g", 0, 0.2855, 0], ["O", "4i", 0.2509, 0, 0.73]], "relaxed_in": "r²SCAN", "starting_structure": "a calculated one, made by putting other elements into a structure from the Materials Project or the Crystallography Open Database and relaxing it with the learned potential PET-OMat"}, "values": {"has_imaginary_modes": false, "highest_frequency_cm-1": 618, "optical_frequencies_at_gamma_cm-1": [66, 80, 85, 93, 107, 124, 143, 187, 187, 257, 277, 292, 300, 350, 356, 396, 428, 475, 480, 547, 554], "highest_longitudinal_frequency_at_gamma_cm-1": 618, "frequencies_at_zone_boundary_cm-1": {"q = (1, 0, 1/2)": [45, 66, 69, 86, 86, 99, 109, 122, 133, 158, 188, 193, 284, 299, 304, 331, 351, 364, 410, 416, 480, 485, 535, 545], "q = (1/2, 1/2, 1/2)": [48, 72, 88, 99, 103, 106, 107, 115, 133, 134, 182, 186, 267, 297, 316, 361, 367, 372, 391, 394, 475, 483, 533, 563], "q = (1, 0, 0) ≡ (0, 1, 0)": [49, 61, 65, 72, 91, 92, 92, 109, 113, 159, 173, 197, 216, 269, 294, 315, 347, 384, 395, 428, 491, 505, 549, 557], "q = (1/2, 1/2, 0)": [51, 51, 64, 64, 84, 97, 97, 116, 138, 142, 158, 164, 244, 287, 297, 348, 353, 358, 400, 410, 484, 485, 575, 587], "q = (0, 0, 1/2)": [64, 69, 71, 87, 99, 102, 106, 120, 153, 159, 163, 200, 237, 276, 334, 340, 358, 386, 397, 434, 471, 482, 533, 548]}, "dispersion_cm-1": {"(ζ, 0, 0)": {"ζ = 0": [0, 0, 0, 66, 81, 85, 93, 120, 127, 143, 187, 193, 257, 284, 292, 300, 356, 362, 400, 428, 475, 480, 554, 618], "ζ = 1/4*": [27, 28, 46, 68, 79, 84, 91, 118, 131, 139, 176, 185, 252, 290, 291, 319, 355, 369, 389, 423, 474, 487, 559, 613], "ζ = 1/2*": [48, 54, 63, 77, 77, 90, 97, 107, 125, 152, 153, 179, 240, 286, 301, 348, 354, 357, 400, 409, 475, 497, 566, 595], "ζ = 3/4*": [56, 61, 70, 76, 78, 94, 95, 102, 131, 138, 170, 190, 224, 275, 309, 314, 350, 386, 392, 419, 483, 503, 559, 570], "ζ = 1": [49, 61, 65, 72, 91, 92, 92, 109, 113, 159, 173, 197, 216, 269, 294, 315, 347, 384, 395, 428, 491, 505, 549, 557]}, "(0, ζ, 0)": {"ζ = 0": [0, 0, 0, 66, 80, 90, 94, 107, 124, 155, 187, 201, 257, 277, 292, 300, 350, 373, 396, 428, 475, 547, 554, 554], "ζ = 1/4*": [15, 23, 41, 67, 81, 90, 95, 103, 122, 157, 183, 199, 248, 283, 291, 298, 351, 376, 395, 428, 477, 545, 548, 557], "ζ = 1/2*": [29, 43, 67, 73, 83, 91, 95, 98, 117, 164, 173, 197, 233, 279, 295, 300, 352, 381, 394, 427, 482, 529, 548, 558], "ζ = 3/4*": [42, 57, 64, 80, 88, 90, 92, 107, 112, 163, 170, 197, 221, 272, 294, 310, 349, 384, 394, 428, 488, 512, 549, 557], "ζ = 1": [49, 61, 65, 72, 91, 92, 92, 109, 113, 159, 173, 197, 216, 269, 294, 315, 347, 384, 395, 428, 491, 505, 549, 557]}, "(0, 0, ζ)": {"ζ = 0": [0, 0, 0, 80, 83, 85, 93, 107, 136, 143, 187, 190, 257, 292, 300, 305, 355, 356, 428, 451, 475, 480, 551, 554], "ζ = 1/8*": [21, 26, 44, 82, 89, 92, 99, 106, 140, 142, 183, 189, 255, 289, 301, 313, 358, 361, 420, 449, 475, 481, 548, 553], "ζ = 1/4*": [41, 48, 63, 90, 96, 102, 105, 112, 140, 156, 174, 188, 249, 283, 311, 326, 360, 376, 404, 444, 473, 481, 542, 551], "ζ = 3/8*": [59, 62, 67, 96, 99, 101, 106, 114, 152, 162, 164, 195, 241, 278, 326, 336, 360, 390, 391, 438, 472, 482, 536, 549], "ζ = 1/2": [64, 69, 71, 87, 99, 102, 106, 120, 153, 159, 163, 200, 237, 276, 334, 340, 358, 386, 397, 434, 471, 482, 533, 548]}}, "density_of_states": {"bin_width_cm-1": 40, "percent_of_modes": [1, 12, 19, 10, 8, 1, 4, 8, 7, 9, 5, 3, 5, 5, 3, 0]}, "mean_frequency_cm-1": 255, "mean_frequency_by_element_cm-1": {"Ag": 110, "Sr": 133, "Au": 139, "O": 381}, "debye_temperature_of_the_mean_frequency_K": 489, "widest_gap_cm-1": 18, "branch_groups": [{"branches": 12, "range_cm-1": [0, 201], "kinetic_energy_percent": {"Sr": 48, "Ag": 23, "Au": 22}}, {"branches": 8, "range_cm-1": [216, 451], "kinetic_energy_percent": {"O": 94}}, {"branches": 4, "range_cm-1": [469, 618], "kinetic_energy_percent": {"O": 93}}], "zero_point_energy_meV_per_atom": 47.4, "vibrational_free_energy_meV_per_atom": {"50 K": 47, "100 K": 43, "200 K": 28, "298 K": 3, "600 K": -112, "1000 K": -323}, "vibrational_entropy_J_per_K_mol_atoms": {"50 K": 3.4, "100 K": 9.6, "200 K": 20.1, "298 K": 28.1, "600 K": 44.1, "1000 K": 56.5}, "isochoric_heat_capacity_J_per_K_mol_atoms": {"50 K": 6.2, "100 K": 11.8, "200 K": 18.4, "298 K": 21.3, "600 K": 23.9, "1000 K": 24.6}, "isochoric_specific_heat_at_298_K_J_per_g_K": 0.314, "mean_on_site_force_constant_N_per_m": {"Ag": 131, "Sr": 106, "Au": 399, "O": 150}, "rms_displacement_along_one_axis_at_298_K_Å": {"Ag": 0.112, "Sr": 0.092, "Au": 0.076, "O": 0.097}, "rms_displacement_along_one_axis_at_0_K_Å": {"Ag": 0.044, "Sr": 0.042, "Au": 0.03, "O": 0.059}, "rms_displacement_by_axis_at_298_K_Å": {"Ag": {"a": 0.092, "b": 0.103, "c": 0.137}, "Sr": {"a": 0.085, "b": 0.101, "c": 0.09}, "Au": {"a": 0.074, "b": 0.072, "c": 0.083}, "O": {"a": 0.093, "b": 0.091, "c": 0.108}}}, "ground_state": {"method": "r²SCAN", "program": "dft", "energy_above_hull_meV_per_atom": 22, "magnetic_order": "none"}, "notes_on_the_results": {"notes": ["The zone's boundary is listed only where a wave doubles the cell. The softest mode there has 67% of its kinetic energy on Ag, 16% on Au and 12% on Sr, and moves the atoms mostly along c. Ag moves furthest."]}, "run_times": {"this_property": ["r²SCAN single point, 23 runs (8 atoms, 240 k-points): 20 to 33 s each on 4 vCPUs (AMD EPYC), summing to 12 min.", "r²SCAN single point, 52 runs (16 atoms, 120 k-points): 13 to 42 s each on 16 vCPUs, summing to 14 min.", "r²SCAN DFPT permittivity and Born charges with their ground state (8 atoms, 120 k-points, further k-points of its own for the field's response): 23 s on 16 vCPUs (AMD EPYC).", "phonopy, phonon spectrum and thermal properties from given force constants (8 atoms): 3 s on 4 vCPUs (AMD EPYC).", "phonopy, phonon density of states from given force constants (8 atoms): 2 s on 4 vCPUs (AMD EPYC).", "phonopy, phonon dispersion from given force constants (8 atoms): 2 s on 4 vCPUs (AMD EPYC).", "Together these used 4.6 vCPU-hours."]}}